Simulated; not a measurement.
{"formula": "Li2CoSnS4", "space_group": "Pc", "property": "electronic permittivity and Born charges", "method": {"name": "HSE06 perturbation theory, with the ions held, on the structure from r²SCAN, in its magnetic order and averaged over that order's domains", "program": "dft", "known_error": "In our tests of HSE06 on 15 magnetic insulators, beside four in which it gave no value or didn't finish, the electronic permittivity was typically 6% from the measured one, and no crystal's mean error was much over 10%, except in two compounds of Eu, whose values were 20 and 51% too high."}, "notes": ["The indices and the reflectance, at normal incidence, hold well below the gap and above the vibrations, and the polarisability is by Clausius and Mossotti's relation. A single permittivity is a mean over directions, and the single index and the reflectance follow from the mean electronic permittivity. The principal indices are listed lowest first, and the birefringence is their spread.", "Tensors have x along a and y in the plane of a and b, and a Born tensor is that of the atom at its site's listed position, with a row for each direction of the field. An element's sites are numbered in the structure's order.", "The structure's stability wasn't tested in HSE06.", "The values leave out spin–orbit coupling.", "The remaining notes are on the crystal's structure and ground state.", "r²SCAN can choose the wrong magnetic order, or give one to a crystal that really has none."], "caution": "Some of these results are doubtful; see the notes after them.", "values": {"electronic_permittivity": 4.74, "refractive_index": 2.18, "principal_refractive_indices": [2.142, 2.194, 2.196], "birefringence": 0.054, "reflectance_below_the_gap": 0.137, "electronic_polarisability_Å3_per_formula_unit": 22.5, "electronic_permittivity_tensor": [[4.82, 0, -0.01], [0, 4.82, 0], [-0.01, 0, 4.59]], "born_charges_e": [{"site": "Li1", "mean": 1.03, "tensor": [[1.04, -0.02, 0.15], [0.01, 1.0, -0.2], [-0.16, 0.08, 1.06]]}, {"site": "Li2", "mean": 1.04, "tensor": [[1.05, 0.15, -0.07], [-0.08, 0.95, -0.11], [0.06, 0.03, 1.13]]}, {"site": "Co", "mean": 1.62, "tensor": [[1.68, 0.21, -0.32], [-0.01, 1.71, 0.41], [0.27, -0.19, 1.48]]}, {"site": "Sn", "mean": 3.06, "tensor": [[3.2, -0.17, 0.36], [0.09, 3.1, 0.44], [-0.39, -0.26, 2.89]]}, {"site": "S1", "mean": -1.71, "tensor": [[-1.99, 0.11, -0.36], [0.08, -1.38, 0.02], [-0.23, 0.29, -1.77]]}, {"site": "S2", "mean": -1.66, "tensor": [[-2.1, -0.11, 0.23], [-0.08, -1.32, 0.02], [0.29, 0.2, -1.56]]}, {"site": "S3", "mean": -1.71, "tensor": [[-1.45, 0.01, 0.13], [-0.03, -1.97, -0.29], [0.2, -0.38, -1.7]]}, {"site": "S4", "mean": -1.68, "tensor": [[-1.44, 0, -0.13], [0.1, -2.09, -0.24], [-0.04, -0.35, -1.52]]}]}, "structure": {"cell": {"a": 6.365, "b": 6.707, "c": 10.184, "beta": 128.68}, "sites": [["Li", "2a", 0, 0.1628, 0], ["Li", "2a", 0.2536, 0.3359, 0.753], ["Co", "2a", 0.5018, 0.1725, 0.5041], ["Sn", "2a", 0.7454, 0.3282, 0.2501], ["S", "2a", 0.1354, 0.1752, 0.4995], ["S", "2a", 0.3767, 0.3169, 0.2607], ["S", "2a", 0.6195, 0.1504, 0.0041], ["S", "2a", 0.8565, 0.3306, 0.7406]], "relaxed_in": "r²SCAN", "starting_structure": "a measured one from the Crystallography Open Database"}, "ground_state": {"method": "r²SCAN", "program": "dft", "energy_above_hull_meV_per_atom": 0, "magnetic_order": "antiferromagnetic"}, "notes_on_the_results": {"notes": ["Those differ slightly, which adds to the error of any difference between the runs, and can by itself fail a check.", "The field's first k-mesh was too coarse, so HSE06's response is from a finer one.", "The remaining notes are on the crystal's structure and ground state.", "Without a U, the gap in r²SCAN of a compound with moments on an open d shell can be several times too narrow."]}, "run_times": {"this_property": ["HSE06 single point (32 atoms, 9 k-points, spin-polarised): 68 s on 16 vCPUs (AMD EPYC).", "HSE06 DFPT permittivity and Born charges with their ground state (32 atoms, 9 k-points, spin-polarised): 2.3 h on 32 vCPUs (AMD EPYC).", "PBEsol+U single point, 3 runs (32 atoms, spin-polarised): from 15 s (18 k-points) to 49 s (60 k-points) on 16 vCPUs (AMD EPYC), summing to 81 s.", "PBEsol+U search for the lowest filling of the orbitals (32 atoms, 9 k-points, spin-polarised, light settings): 69 s on 4 vCPUs (AMD EPYC).", "PBEsol+U single point with band energies, 2 runs (32 atoms, 60 k-points, spin-polarised): 76 s (bands at 29 k-points) and 1.7 min (bands at 61 k-points) on 16 vCPUs (AMD EPYC).", "PBEsol+U DFPT permittivity and Born charges with their ground state (32 atoms, 9 k-points, spin-polarised): 7.2 min on 16 vCPUs (AMD EPYC).", "PBEsol+U DFPT permittivity and Born charges with their ground state (32 atoms, 30 k-points, further k-points of its own for the field's response, spin-polarised): 5.5 min on 16 vCPUs (AMD EPYC).", "HSE06 DFPT permittivity and Born charges with their ground state (32 atoms, 36 k-points, further k-points of its own for the field's response, spin-polarised): 36 min on 32 vCPUs (AMD EPYC).", "Together these used 99 vCPU-hours."]}}